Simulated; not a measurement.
{"formula": "MoPt", "space_group": "Pmma", "property": "relaxed structure and ground state", "method": {"name": "BLYP", "program": "dft", "in_general": "The crystal is relaxed with density functional theory in a plane-wave PAW code, using BLYP, a GGA functional, with spin. DFT starts from a learned potential's guess (PET-MAD or PET-OMat) where that lies near the starting structure, and from the starting structure too where the guess goes far. A few collinear magnetic orders are tried wherever a moment survives, and the relaxation keeps the starting symmetry unless such an order lowers it. All this is at 0 K, for perfectly ordered crystals, without zero-point energy, spin–orbit coupling, a Hubbard U or long-range dispersion forces."}, "structure": {"cell": {"a": 4.564, "b": 2.798, "c": 5.056}, "sites": [["Mo", "2e", 0.25, 0, 0.162], ["Pt", "2f", 0.25, 0.5, 0.6658]], "relaxed_in": "BLYP", "starting_structure": "a calculated one from the Materials Project", "before_relaxation": {"space_group": "Pmma", "cell": {"a": 4.477, "b": 2.734, "c": 4.958}, "sites": [["Mo", "2e", 0.25, 0, 0.1618], ["Pt", "2f", 0.25, 0.5, 0.6627]]}}, "values": {"volume_Å3_per_atom": 16.14, "density_g_per_cm3": 14.97, "formation_energy_eV_per_atom": -0.313, "band_gap_eV": 0.0, "magnetic_order": "none"}, "notes_on_the_results": {"notes": ["Relaxed MoPt: space group Pmma, 4 atoms in the primitive cell, 16.14 Å³ per atom, 14.97 g/cm³", "Neighbours: Mo has 4 Mo (2 at 2.80 and 2 at 2.81 Å) and 8 Pt (4 at 2.81, 2 at 2.87 and 2 at 2.91 Å) [anticuboctahedron]. Pt has 4 Pt (2 at 2.80 and 2 at 2.83 Å) and 8 Mo (4 at 2.81, 2 at 2.87 and 2 at 2.91 Å) [anticuboctahedron].", "Formation energy: −0.313 eV per atom, from bcc Mo (space group Im-3m) and fcc Pt (space group Fm-3m).", "Magnetism: no moments. No lower state came from starting with parallel or opposed spins.", "Band gap (BLYP): none, so it is a metal. The density of states at the Fermi level, averaged over about 0.1 eV, is 0.92 per eV per atom."]}, "run_times": {"this_calculation": ["BLYP single point, 16 runs: from 3 s (4 atoms, 144 k-points, spin-polarised) to 11 s (8 atoms, 240 k-points, spin-polarised, light settings) on 4 vCPUs (AMD EPYC), summing to 99 s.", "BLYP relaxation (4 atoms, 600 k-points, 7 steps): 7 s on 4 vCPUs (AMD EPYC).", "BLYP relaxation (4 atoms, 3,240 k-points, 5 steps): 11 s on 16 vCPUs (AMD EPYC).", "BLYP single point with band energies (4 atoms, 672 k-points, bands at 525 k-points): 7 s on 4 vCPUs (AMD EPYC).", "Together these used 10 vCPU-minutes."]}}